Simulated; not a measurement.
{"formula": "MnAlGe", "space_group": "Cm", "property": "magnetic ground state among collinear orders", "method": {"name": "r²SCAN", "program": "dft", "known_error": "On metals of V to Ni other than oxides and halides in our tests, it told rightly whether a magnet has a net moment or is an antiferromagnet in 82 of 96, made strong magnets' net moments 14% too large on average, and gave moments to 13 of 22 that have no magnetic order. Its competing phases and elements may have used one too. Put on one zero, their energies agreed within 0.13 meV per atom in nine of ten, but about one magnetic run in fifty ended in another state."}, "notes": ["The moments are spins alone, and a site's is that within a sphere whose radius is about 0.4 of its atom's shortest bond.", "The crystal's structure is within 0.1 Å of space group Imm2.", "r²SCAN can give a metal moments that are too large, or that the real one lacks, and can choose the wrong order."], "caution": "Some of these results are doubtful; see the notes after them.", "values": {"magnetic_order": "antiferromagnetic", "kind_of_order_is_decided_in_this_method": true, "net_moment_μB_per_formula_unit": 0.0, "site_moments_μB": {"Mn": [2.9, -2.9], "Al": [0.05, -0.05]}, "list_of_orders": [{"order": "spins opposed in none of the Mn–Mn pairs at 3.25 Å and all at 4.69 Å", "energy_meV_per_magnetic_atom": -183}, {"order": "the ground state's order (spins opposed in half of the Mn–Mn pairs at 3.25 Å and half at 4.69 Å)", "energy_meV_per_magnetic_atom": -172}, {"order": "spins opposed in all of the Mn–Mn pairs at 3.25 Å and half at 4.69 Å", "energy_meV_per_magnetic_atom": -56}, {"order": "parallel spins", "energy_meV_per_magnetic_atom": 0}]}, "measured": ["Measured on MnAlGe (P4/nmm): net moment 0.567 μB/atom (extrapolated to 0 K, by magnetisation measurements, on a single crystal).", "Measured on MnAlGe (Cu2Sb type, P4/nmm): saturation moment per atom 0.567 μB.", "Measured on MnAlGe (Cu2Sb type, P4/nmm): saturation moment per atom 0.567 μB (spontaneous moment)."], "structure": {"cell": {"a": 8.858, "b": 3.008, "c": 3.466, "beta": 112.6}, "sites": [["Mn", "2a", 0, 0, 0], ["Al", "2a", 0.3338, 0, 0.3321], ["Ge", "2a", 0.659, 0, 0.6604]], "relaxed_in": "r²SCAN", "starting_structure": "a guess, made by putting other elements into another crystal's structure, and relaxing or resizing it with learned potentials"}, "ground_state": {"method": "r²SCAN", "program": "dft", "energy_above_hull_meV_per_atom": 146}, "notes_on_the_results": {"notes": ["By their coarse meshes of k-points, the list's energies can be several meV off.", "The crystal's relaxation began in space group I4mm with 3 atoms in the primitive cell, and didn't keep that symmetry.", "Another structure of this formula, a measured one (COD 9008318) in space group P4/nmm, lies 126 meV per atom below the crystal.", "Spins are parallel out to 3.01 Å, and opposed in all of the Mn–Mn pairs at 3.47 Å and in all at 4.59 Å. The spins form alternating (001) layers, 3.2 Å apart. In the usual tetragonal axes of the undistorted crystal, they are (101) layers.", "This is the lowest state found from 16 collinear starts. The list's distances and energies, per Mn, are from rougher runs with fewer k-points, on one structure from earlier in the search, far from the final one. With the two compared states relaxed and with the full k-points, this state lies 184 meV per Mn below parallel spins. The order that is lowest in the list ends 41 meV per Mn above this one."]}}